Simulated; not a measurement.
{"formula": "PtHg2", "space_group": "P4/mmm", "property": "sound speeds, the Debye temperature, and rough estimates of the thermal conductivity", "method": {"name": "Christoffel's equation for sound, starting from the crystal as relaxed in r²SCAN+D3", "program": "dft", "run_in": "r²SCAN+D3", "by_quantity": ["Debye temperature, longitudinal speed of sound, transverse speed of sound: r²SCAN+D3, from the elastic constants"], "in_general": "The elastic constants, from strained cells in the ground state's own method, give the speeds and the Debye temperature. Cahill's model gives the conductivity of a glass, and Slack's formula a rough one for the crystal, with no scattering calculated and the anharmonicity guessed from Poisson's ratio. In our test on 51 measured crystals, with r²SCAN's elastic constants, Slack's was typically off by a factor of 2.6, either way. The ground state's own program gives the stresses. Our own scripts fit the elastic constants to them, and apply the published formulas."}, "structure": {"cell": {"a": 4.729, "c": 2.946}, "sites": [["Pt", "1a", 0, 0, 0], ["Hg", "2e", 0, 0.5, 0.5]], "relaxed_in": "r²SCAN+D3", "starting_structure": "a measured one from the Crystallography Open Database"}, "values": {"longitudinal_sound_speed_of_a_polycrystal_in_km/s": 3.14, "shear_sound_speed_of_a_polycrystal_in_km/s": 1.43, "Debye_mean_of_the_sound_speeds_in_km/s": 1.58, "highest_sound_speed_in_any_direction_in_km/s": 3.78, "lowest_sound_speed_in_any_direction_in_km/s": 0.79, "acoustic_impedance_of_a_polycrystal_in_MRayl": 47.1, "Debye_temperature_from_the_elastic_constants_in_K": 168, "least_lattice_thermal_conductivity_at_300_K_by_Cahill's_model_in_W/(m_K)": 0.41, "lattice_thermal_conductivity_at_300_K_by_Slack's_formula_in_W/(m_K)": null}, "notes_on_the_results": {"notes": ["Sound, from the elastic constants by the DFT code's r²SCAN+D3: in a polycrystal 3.14 km/s lengthwise and 1.43 in shear, from a bulk modulus of 107 GPa, a shear modulus of 30.8 GPa and a density of 15.03 g/cm³. Its acoustic impedance is 47.1 MRayl.", "The three waves' speeds in km/s are 3.33, 1.50 and 0.79 along a; 3.78, 1.50 and 1.50 along c. Over all directions they range from 0.79 to 3.78.", "Debye temperature: 168 K, from a mean speed of 1.58 km/s, which is over the single crystal's directions and weights the slowest waves most.", "Cahill's model gives 0.41 W/(m K) at 300 K for the conductivity that its lattice would have as a glass, which is roughly the least that it could have.", "In r²SCAN+D3 it is a metal, whose electrons carry and scatter heat, so Slack's estimate is left out."]}, "run_times": {"this_calculation": ["r²SCAN+D3 relaxation in a fixed cell for the elastic constants, 4 runs (3 atoms, 6,400 k-points, 1 step): 12 to 46 s each on 16 vCPUs, summing to 89 s."]}}